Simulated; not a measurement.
{"formula": "(H3O)Al(H5O2)F5·2H2O", "space_group": "Pc", "property": "orbital make-up of the electronic states", "method": {"name": "r²SCAN+rVV10, with Löwdin's projections of the states", "program": "our DFT code", "known_error": "In our tests on 61 crystals, our DFT code and VASP agreed within 0.05 eV on a centre and 1 point on a share nine times in ten, but another choice of orbitals often changes a share by 10 to 60% of itself, and typically moves a centre by 0.1 eV, or by 0.3 for an early metal's d and 0.7 for a metal's p."}, "notes": ["Our DFT code projects the states on free atoms' orbitals, made orthogonal by Löwdin's method, and our own script averages over energy, so counts and shares are approximate.", "A shell's centre is the mean energy of the middle 80% of its filled states, over all its element's atoms, and its marks are the means around their 10% and 90% points. Its count includes its share of the bonds, so a formally empty shell has one too.", "What a shell has below the lowest energy that is counted, as in the 2s bands of N, O and F, is left out, so its count can be short.", "Energies are from the valence-band top, and states are counted down to −12 eV. A shell may have gaps between its marks, so its centre is a mean and needn't be a level. Weight in a distant band can pull a mark far out, and the centre too.", "The shares of the highest filled and the lowest empty state are means over any states that are degenerate with them. Those within 0.3 eV can differ, since a flatter band nearby can outweigh that state.", "The remaining notes are on the crystal's structure and ground state.", "The gap in r²SCAN+rVV10 is typically 20 to 30% too narrow, by our tests."], "caution": "Some of these results are doubtful; see the notes after them.", "structure": {"cell": {"a": 7.798, "b": 3.635, "c": 13.51, "beta": 108.46}, "sites": [["Al", "2a", -0.0009, 0.017, 0.0008], ["O", "2a", 0.1544, 0.3878, 0.7855], ["O", "2a", 0.4704, 0.3087, 0.1751], ["O", "2a", 0.5001, 0.3542, 0.4966], ["O", "2a", 0.5375, 0.3173, 0.8339], ["O", "2a", 0.8506, 0.3864, 0.216], ["H", "2a", 0.1671, 0.2188, 0.7307], ["H", "2a", 0.1678, 0.2412, 0.8497], ["H", "2a", 0.3463, 0.2109, 0.1543], ["H", "2a", 0.3911, 0.2003, 0.4792], ["H", "2a", 0.4849, 0.4365, 0.1142], ["H", "2a", 0.5065, 0.4831, 0.7632], ["H", "2a", 0.5217, 0.4548, 0.8956], ["H", "2a", 0.606, 0.1915, 0.519], ["H", "2a", 0.6623, 0.2133, 0.8515], ["H", "2a", 0.8336, 0.2431, 0.1509], ["H", "2a", 0.8326, 0.2178, 0.2692], ["H", "2a", 1.003, 0.4964, 0.251], ["F", "2a", 0.1501, 0.0231, 0.1316], ["F", "2a", 0.1887, 0.0199, 0.952], ["F", "2a", 0.8067, 0.0243, 0.0477], ["F", "2a", 0.8437, 0.0244, 0.8693], ["F", "2a", 0.9975, 0.4809, 0.4997]], "relaxed_in": "r²SCAN+rVV10", "starting_structure": "a calculated one from the Materials Project"}, "values": {"filled_shells": {"Al 3p": {"electrons_per_atom": 0.5, "centre_eV": -3.54, "lower_mark_eV": -5.2, "upper_mark_eV": -1.9}, "O 2p": {"electrons_per_atom": 5.0, "centre_eV": -3.17, "lower_mark_eV": -6.7, "upper_mark_eV": -0.3}, "H 1s": {"electrons_per_atom": 0.4, "centre_eV": -6.21, "lower_mark_eV": -6.9, "upper_mark_eV": -3.6}, "F 2p": {"electrons_per_atom": 5.7, "centre_eV": -2.07, "lower_mark_eV": -4.5, "upper_mark_eV": -0.8}}, "shares_within_0.3_eV_of_the_valence_band_top_percent": {"O 2p": 95, "F 2p": 4, "the rest": 1}, "shares_within_0.3_eV_of_the_conduction_band_bottom_percent": {"H 1s": 55, "O 2p": 2, "Al 3p": 1, "F 2p": 1, "the rest": 41}, "shares_of_the_highest_filled_state_percent": {"O 2p": 95, "F 2p": 4, "the rest": 1}, "shares_of_the_lowest_empty_state_percent": {"H 1s": 56, "O 2p": 1, "the rest": 43}}, "ground_state": {"method": "r²SCAN+rVV10", "program": "our DFT code", "energy_above_hull_meV_per_atom": 0, "magnetic_order": "none"}, "notes_on_the_results": {"notes": ["The rest of the states lies in shells that aren't named, such as most elements' outer s, or in no orbital, as between the atoms. At the conduction-band bottom it is so large that the named shells are a poor description."]}, "run_times": {"this_property": ["Our DFT code, r²SCAN+rVV10 single point with density of states (46 atoms, 84 k-points, 600-point k-mesh for the density of states): 93 s on 16 vCPUs (AMD EPYC)."]}}